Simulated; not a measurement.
{"formula": "Cs3LiPu2Cl9", "space_group": "P-3m1", "property": "band gap", "method": {"name": "HSE06, without phonons or spin–orbit coupling", "program": "dft"}, "notes": ["HSE06 exaggerates a metal's splitting of the spins, and can make a half-metal of one that really has no such gap, or no moments.", "The calculation keeps the crystal's symmetry, so it could miss a gap that needs orbitals or charges to order, or atoms to pair.", "The remaining notes are on the crystal's structure and ground state.", "A partly filled 5f shell has several states in r²SCAN, and a calculation can end in one that is up to 0.1 eV per atom above the lowest, with another gap and another ranking of the magnetic orders. In our tests, r²SCAN's volumes for metals with moments on plutonium ran from 6% too small to 10% too large. In our tests, r²SCAN put plutonium's dihalides, Pu₂Cl₅ and Pu₂Br₅ 50 to 150 meV per atom below mixtures of the metal and the trihalide. That is doubtful, since a study of the phase diagram of Pu and PuCl₃ found no lower chloride (Los Alamos report LADC-5728).", "The ground state's moments on plutonium are the spins alone, without the orbital moments that spin–orbit coupling brings. The real moments on plutonium, and their order, may be quite different, and in many such metals they vanish.", "Without a U, r²SCAN+rVV10 can turn an insulating oxide or halide with moments into a metal.", "r²SCAN+rVV10 can give a metal moments that are too large, or that the real one lacks, and can choose the wrong order."], "caution": "Some of these results are doubtful; see the notes after them.", "values": {"band_gap_eV": 0.0, "gap_of_one_spin_eV": 6.64}, "structure": {"cell": {"a": 7.576, "c": 9.314}, "sites": [["Cs", "1a", 0, 0, 0], ["Cs", "2d", "1/3", "2/3", 0.3412], ["Li", "1b", 0, 0, 0.5], ["Pu", "2d", "1/3", "2/3", 0.8133], ["Cl", "3e", 0.5, 0, 0], ["Cl", "6i", 0.1584, 0.8416, 0.6594]], "relaxed_in": "r²SCAN+rVV10", "starting_structure": "a calculated one from the Alexandria database"}, "ground_state": {"method": "r²SCAN+rVV10", "program": "dft", "energy_above_hull_meV_per_atom": 0, "band_gap_eV": 0.0, "band_gap_with_spin_orbit_eV": 0.0, "magnetic_order": "ferromagnetic", "kind_of_order_is_decided_in_this_method": false}, "notes_on_the_results": {"notes": ["The bands touch, cross or nearly do, so any gap is under 0.05 eV.", "The band edges aren't followed once the gap has closed, so how far the bands overlap or have crossed is unknown.", "It is a half-metal in HSE06: the minority spin has a gap of 6.64 eV, with the Fermi level about 4.9 eV above the gap's lower edge.", "In r²SCAN+rVV10 it is a half-metal too.", "The remaining notes are on the crystal's structure and ground state.", "The magnetic order is undecided, since the lowest states are too close to rank with confidence.", "A distortion to a lower symmetry strains the crystal by up to 0.4% and shifts atoms by up to 0.02 Å, which is averaged out in the structure that is given.", "The ground state's Fermi level lies about 0.2 eV above a gap of about 0.4 eV, with 1 electron between them for every 15 atoms. DFT can miss strong correlation in the 5f bands of plutonium, so the real states at the Fermi level may be quite different."], "on_the_method": {"known_error": "In our tests HSE06 and r²SCAN disagreed on which magnets are half-metals, as on Co₂MnSi and Co₂FeSi, and we have no test of one spin's gap against measurement."}}, "run_times": {"this_property": ["HSE06 single point with band energies, with its SCF unconverged, 2 runs (15 atoms, 36 k-points, bands at 8 k-points, spin-polarised): 1.9 to 2.1 min each on 32 vCPUs (Intel Xeon).", "PBEsol+U single point, 5 runs (15 atoms, 9 k-points, spin-polarised): 24 s to 2.0 min each on 4 vCPUs (Intel Xeon), summing to 4.5 min.", "PBEsol+U search for the lowest filling of the orbitals (15 atoms, 9 k-points, spin-polarised, light settings): 11 min on 4 vCPUs (Intel Xeon).", "HSE06 single point with band energies (15 atoms, 36 k-points, bands at 8 k-points, spin-polarised): 4.0 h on 32 vCPUs (Intel Xeon).", "Together these used 130 vCPU-hours."]}}